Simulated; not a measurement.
{"formula": "C8H8Ag2N4O5S", "space_group": "P-1", "property": "band gap", "method": {"name": "HSE06, without phonons or spin–orbit coupling, but for the values that name the coupling", "program": "dft", "known_error": "In our tests on 80 compounds of Cu or Ag, HSE06 missed the measured gap by 0.35 eV on average, and was usually too narrow."}, "notes": ["HSE06's band edges were sought on its k-mesh, at points where the ground state's bands lie at or near their edges, and where its own levels pointed to a narrower gap. So a place that symmetry doesn't fix is usually taken from those bands, and is only rough.", "Coordinates of k are in the reciprocal axes of the conventional cell."], "structure": {"cell": {"a": 7.318, "b": 8.234, "c": 10.942, "alpha": 66.75, "beta": 89.49, "gamma": 68.16}, "sites": [["Ag", "2i", 0.1012, 0.1731, 0.4314], ["Ag", "2i", 0.2341, 0.3599, 0.6295], ["C", "2i", 0.0595, 0.7182, 0.8614], ["C", "2i", 0.1677, 0.6075, 0.9909], ["C", "2i", 0.2953, 0.4178, 0.0229], ["C", "2i", 0.3082, 0.3572, 0.9185], ["C", "2i", 0.412, 0.286, 0.1574], ["C", "2i", 0.4267, 0.7817, 0.6298], ["C", "2i", 0.456, 0.3528, 0.2464], ["C", "2i", 0.4843, 0.0848, 0.2035], ["O", "2i", 0.0743, 0.8309, 0.1901], ["O", "2i", 0.1091, 0.8652, 0.3981], ["O", "2i", 0.1424, 0.5567, 0.4022], ["O", "2i", 0.2677, 0.98, 0.9946], ["O", "2i", 0.3986, 0.6807, 0.3276], ["N", "2i", 0.0693, 0.648, 0.7695], ["N", "2i", 0.1969, 0.4676, 0.7976], ["N", "2i", 0.3505, 0.9705, 0.5964], ["N", "2i", 0.3979, 0.0373, 0.6791], ["H", "2i", 0.0402, 0.1316, 0.1712], ["H", "2i", 0.1454, 0.6695, 0.0637], ["H", "2i", 0.1618, 0.0524, 0.9165], ["H", "2i", 0.2041, 0.9214, 0.069], ["H", "2i", 0.3879, 0.739, 0.5551], ["H", "2i", 0.4131, 0.2155, 0.9327], ["H", "2i", 0.4075, 0.5043, 0.2236], ["H", "2i", 0.4461, 0.0193, 0.1447], ["S", "2i", 0.1844, 0.7326, 0.331]], "relaxed_in": "r²SCAN+rVV10", "starting_structure": "a measured one from the Crystallography Open Database"}, "values": {"band_gap_eV": 2.48, "gap_type": "direct", "valence_top_at": "near k = (−0.47, 0.13, 0.5)", "conduction_bottom_at": "near k = (−0.47, 0.13, 0.5)", "least_direct_gap_eV": 2.48, "band_gap_with_spin_orbit_eV": 2.47}, "ground_state": {"method": "r²SCAN+rVV10", "program": "dft", "energy_above_hull_meV_per_atom": 308, "band_gap_eV": 1.36, "magnetic_order": "none"}, "notes_on_the_results": {"notes": ["The valence bands are as high at the zone-boundary point k = (0.5, 0, −0.5), to within 0.01 eV.", "The gap with spin–orbit coupling is HSE06's, less the 0.01 eV that the coupling takes from the gap in r²SCAN on this structure."]}, "run_times": {"this_property": ["HSE06 single point with band energies (56 atoms, 24 k-points, bands at 6 k-points): 44 s on 32 vCPUs (AMD EPYC).", "r²SCAN single point, 2 runs (56 atoms): 12 s (24 k-points) and 19 s (80 k-points) on 16 vCPUs (AMD EPYC).", "r²SCAN single point with band energies, 2 runs (56 atoms, 24 k-points): 20 s (bands at 53 k-points) and 35 s (bands at 93 k-points) on 16 vCPUs (AMD EPYC).", "r²SCAN+SOC single point with band energies (56 atoms, 24 k-points, with a search for the band edges over many further k-points): 37 s on 16 vCPUs (AMD EPYC).", "Together these used 56 vCPU-minutes.", "Of these, the runs added for a study of the band edges with spin–orbit coupling (methods run: r²SCAN, r²SCAN+SOC) used 33 vCPU-minutes.", "A calculation may also rest on runs that weren't added for it."]}}